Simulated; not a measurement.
{"formula": "KScSnBr6", "space_group": "P-31c", "property": "relaxed structure and formation energy", "method": {"name": "r²SCAN+rVV10", "program": "dft"}, "notes": ["A learned potential took the relaxation's first steps, and DFT finished it. No distortion of lower symmetry was looked for, except any that an order of spins or orbitals brings, so the crystal may be unstable against one.", "The values with spin–orbit coupling rest on a further run, with no atom moved. All the others leave it out.", "The hull is built from a list of measured and predicted phases of these elements, in the same method. Most of those were relaxed by a learned potential and then loosely by DFT, which in a few left the potential's cell as it was.", "In our tests the cohesive energies of 22 transition metals missed by 0.4 eV per atom on average, and a compound carries its elements' errors in proportion.", "Our list of phases has no other structure of this formula, so none was compared.", "The gap of a halide in r²SCAN+rVV10 is typically 25 to 35% too narrow, by our tests."], "values": {"formation_energy_eV_per_atom": -1.573, "energy_above_hull_meV_per_atom": 29, "cohesive_energy_eV_per_atom": 3.52, "band_gap_eV": 2.84, "gap_is_direct": true, "least_direct_gap_eV": 2.84, "density_g_per_cm3": 3.66, "volume_Å3_per_atom": 34.38, "magnetic_order": "none", "formation_energy_with_spin_orbit_eV_per_atom": -1.567, "band_gap_with_spin_orbit_eV": 2.8, "least_direct_gap_with_spin_orbit_eV": 2.8, "dimensions_of_bonding": 3, "is_polar": false, "nearest_neighbours_Å": {"Sc–Br": 2.66, "Sn–Br": 2.96, "K–Br": 3.22}, "neighbours": {"K": "6 Br at 3.22 Å [KBr₆ octahedron]", "Sc": "6 Br at 2.66 Å [ScBr₆ octahedron, angles 88 to 94°]", "Sn": "6 Br at 2.96 Å [SnBr₆ octahedron, angles 77 to 95°]", "Br": "1 Sc at 2.66 Å, 1 Sn at 2.96 Å and 1 K at 3.22 Å"}, "lowest_mixture_of_other_formulas": [{"formula": "KSn2Br5", "space_group": "I4/mcm", "share_of_atoms": 0.444, "formation_energy_eV_per_atom": -1.143, "structure_is_from": "the Materials Project"}, {"formula": "ScBr3", "space_group": "R-3", "share_of_atoms": 0.37, "formation_energy_eV_per_atom": -1.954, "structure_is_by_analogy": true}, {"formula": "K3ScBr6", "space_group": "P2_1/c", "share_of_atoms": 0.185, "formation_energy_eV_per_atom": -2.0, "structure_is_by_analogy": true}], "energy_above_that_mixture_meV_per_atom": 29}, "structure": {"cell": {"a": 7.326, "c": 13.312}, "sites": [["K", "2b", 0, 0, 0], ["Sc", "2c", "1/3", "2/3", 0.25], ["Sn", "2d", "2/3", "1/3", 0.25], ["Br", "12i", 0.0313, 0.3818, 0.1331]], "relaxed_in": "r²SCAN+rVV10", "before_relaxation": {"source": "a calculated one from the Alexandria database", "space_group": "P-31c", "cell": {"a": 7.412, "c": 14.17}, "sites": [["K", "2b", 0, 0, 0], ["Sc", "2c", "1/3", "2/3", 0.25], ["Sn", "2d", "2/3", "1/3", 0.25], ["Br", "12i", 0.0322, 0.3826, 0.1394]]}}, "notes_on_the_results": {"notes": ["Through its 6 Br, Sc shares edges with 3 Sn. Through its 6 Br, Sn shares edges with 3 Sc. That count leaves out K.", "The formation energy is relative to bcc K, hcp Sc (ferromagnetic in r²SCAN+rVV10, unlike the real metal; the moments lower that metal by about 40 meV per Sc atom), grey Sn and solid Br₂.", "No moments survive from a start with parallel spins.", "The band gap is direct, at a point near k = (0.39, −0.19, 0.05). Here k is in the reciprocal axes of the conventional cell."], "on_the_method": {"known_error": "On compounds with a large volume per atom in our tests, it missed measured formation enthalpies by 0.06 eV per atom and volumes by 1.7% on average. Its competing phases and elements may have used any of our builds. Put on one zero, their energies agreed within 0.13 meV per atom in nine of ten, but about one magnetic run in fifty ended in another state."}}, "run_times": {"relaxation_and_ground_state": ["The learned potential PET-MAD, first guess at the structure, which DFT may not use (18 atoms): 8 s on 4 vCPUs (AMD EPYC).", "r²SCAN+rVV10 single point, 2 runs (18 atoms): 6 s (75 k-points) and 15 s (32 k-points, spin-polarised) on 16 vCPUs (Intel Xeon).", "r²SCAN+rVV10 single point (18 atoms, 12 k-points): 7 s on 4 vCPUs (AMD EPYC).", "r²SCAN+rVV10 relaxation (18 atoms, 32 k-points, 7 steps): 14 s on 16 vCPUs (Intel Xeon).", "r²SCAN+rVV10 single point with band energies, 2 runs (18 atoms, 32 k-points, bands at 25 k-points): 10 to 12 s each on 16 vCPUs (Intel Xeon).", "r²SCAN+rVV10+SOC single point with band energies (18 atoms, 12 k-points, bands at 11 k-points): 17 s on 16 vCPUs (Intel Xeon).", "Together these used 21 vCPU-minutes."]}}